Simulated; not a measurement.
{"formula": "MgCdTe2", "space_group": "Pm", "property": "Bader charges", "method": {"name": "r²SCAN+rVV10, with Bader's analysis of the density", "program": "our DFT code", "known_error": "In our tests on over 100 crystals, our DFT code's and VASP's mean charges of an element differed by 0.01 e in the median, and by about 0.3 e at most, in perchlorates, where our DFT code's match a calculation with all the electrons."}, "notes": ["Sites are numbered by element in the order of the structure's list, and are given only where an element's atoms differ by 0.05 e or more.", "A Bader charge is not an oxidation state: in a salt it's usually smaller, and in an alloy it also counts how the atoms share the space.", "Our own script averages the atoms' charges, and gives any maximum of the density on a bond between two like atoms of a non-metal or metalloid to those atoms.", "The values leave out spin–orbit coupling.", "The remaining notes are on the crystal's structure and ground state.", "The gap in r²SCAN+rVV10 is typically 20 to 30% too narrow, by our tests.", "With spin–orbit coupling a gap in r²SCAN+rVV10 is usually too narrow, so it needn't be nearer the real one than the gap without."], "caution": "The crystal's structure or ground state is in some doubt; see the notes after the results.", "structure": {"cell": {"a": 7.862, "b": 4.66, "c": 7.87, "beta": 108.48}, "sites": [["Mg", "1a", 0, 0, 0], ["Mg", "1b", 0.2502, 0.5, 0.2663], ["Cd", "1a", 0.5095, 0, 0.5082], ["Cd", "1b", 0.5025, 0.5, 0.003], ["Te", "1a", 0.1188, 0, 0.3823], ["Te", "1a", 0.6288, 0, 0.8831], ["Te", "1b", 0.1217, 0.5, 0.8805], ["Te", "1b", 0.6395, 0.5, 0.3842]], "relaxed_in": "r²SCAN+rVV10", "starting_structure": "a calculated one from the Alexandria database"}, "values": {"mean_charges_e": {"Mg": 1.61, "Cd": 0.56, "Te": -1.08}, "charges_of_unlike_sites_e": {"Te1": -1.34, "Te2": -0.84, "Te3": -1.34, "Te4": -0.8}, "mean_basin_volumes_Å3": {"Mg": 7.3, "Cd": 24.2, "Te": 52.5}}, "ground_state": {"method": "r²SCAN+rVV10", "program": "our DFT code", "energy_above_hull_meV_per_atom": 71, "magnetic_order": "none"}, "notes_on_the_results": {"notes": ["The remaining notes are on the crystal's structure and ground state.", "Another structure of this formula, one from the Materials Project in space group R3m, lies 68 meV per atom below the crystal."]}, "run_times": {"this_property": ["Our DFT code, r²SCAN+rVV10 single point with Bader charges (8 atoms, 128 k-points): 35 s on 4 vCPUs (AMD EPYC)."]}}